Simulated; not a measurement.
{"formula": "ReOF4", "space_group": "C2/c", "property": "magnetic ordering temperature, exchange couplings and magnons", "method": {"name": "r²SCAN+rVV10 fit to collinear orders' energies, with a classical Monte Carlo", "program": "The DFT code and UppASD 6.0.2", "known_error": "On insulators in our tests, it came within a quarter of the measured ordering temperature for 8 of 17, and was mostly too high."}, "notes": ["These values belong to the calculated collinear order, which may well not be the real one, and another order would have others.", "The couplings are from the energies of collinear orders, with the relaxed crystal held. 23 runs were made, in cells of up to 96 atoms. The k-meshes have 12 to 24 points.", "The model leaves out anisotropy, which can hold a collinear order against a small gain.", "The Curie–Weiss temperature is much rougher than an ordering temperature, and can have the wrong sign where couplings compete.", "A coupling's neighbours are the number of such pairs that an atom of its first site has, on average.", "With the same couplings, quantum spins S would have mean-field and Curie–Weiss temperatures (S + 1)/S times as large as these classical ones.", "An element's sites are numbered as they come in the structure.", "The values leave out spin–orbit coupling.", "The remaining notes are on the crystal's structure and ground state.", "Without a U, the gap in r²SCAN+rVV10 of a compound with moments on an open d shell can be several times too narrow.", "With spin–orbit coupling a gap in r²SCAN+rVV10 is usually too narrow, so it needn't be nearer the real one than the gap without.", "The magnetic orders were compared without spin–orbit coupling, which is strong on Re, and can change which is lowest.", "r²SCAN+rVV10 can choose the wrong magnetic order, or give one to a crystal that really has none."], "caution": "Some of these results are doubtful; see the notes after them.", "values": {"neel_temperature_K": null, "mean_field_temperature_K": null, "curie_weiss_temperature_K": -1.1, "model_keeps_the_order": false, "magnon_bandwidth_meV": null, "mean_spins_with_what_they_induce_μB": {"Re1": 1.0, "Re2": 1.0}, "chief_couplings": [{"pair": "Re1–Re2", "distance_Å": 3.96, "neighbours": 1, "spins": "parallel", "J_meV": 0.06}, {"pair": "Re1–Re2", "distance_Å": 4.69, "neighbours": 1, "spins": "opposed", "J_meV": 0.03}, {"pair": "Re1–Re2", "distance_Å": 5.0, "neighbours": 1, "spins": "parallel", "J_meV": 0.07}, {"pair": "Re1–Re2", "distance_Å": 5.0, "neighbours": 1, "spins": "parallel", "J_meV": 0.05}, {"pair": "Re1–Re2", "distance_Å": 5.13, "neighbours": 1, "spins": "parallel", "J_meV": 0.03}, {"pair": "Re1–Re2", "distance_Å": 6.07, "neighbours": 1, "spins": "opposed", "J_meV": 0.02}, {"pair": "Re2–Re2", "distance_Å": 4.44, "neighbours": 1, "spins": "opposed", "J_meV": -1.17}, {"pair": "Re2–Re2", "distance_Å": 4.99, "neighbours": 1, "spins": "parallel", "J_meV": -0.08}, {"pair": "Re1–Re1", "distance_Å": 5.13, "neighbours": 1, "spins": "parallel", "J_meV": -0.06}, {"pair": "Re1–Re1", "distance_Å": 5.41, "neighbours": 2, "spins": "parallel", "J_meV": 0.1}, {"pair": "Re1–Re1", "distance_Å": 5.49, "neighbours": 2, "spins": "parallel", "J_meV": 0.01}]}, "measured": ["Measured on ReOF4 (phase not stated): Curie-Weiss temperature -34 K (magnetic susceptibility)."], "structure": {"cell": {"a": 18.203, "b": 5.491, "c": 14.286, "beta": 113.59}, "sites": [["Re", "8f", 0.1102, 0.0867, 0.181], ["Re", "8f", 0.136, 0.4126, 0.8921], ["O", "8f", 0.1309, 0.1284, 0.6152], ["O", "8f", 0.1772, 0.375, 0.4782], ["F", "8f", 0.0015, 0.1453, 0.1084], ["F", "8f", 0.0373, 0.3544, 0.8973], ["F", "8f", 0.0794, 0.3862, 0.2739], ["F", "8f", 0.0794, 0.1123, 0.7715], ["F", "8f", 0.1306, 0.3662, 0.1231], ["F", "8f", 0.1724, 0.1302, 0.9676], ["F", "8f", 0.2096, 0.3591, 0.834], ["F", "8f", 0.2051, 0.1409, 0.2941]], "relaxed_in": "r²SCAN+rVV10", "starting_structure": "a measured one from the Crystallography Open Database"}, "ground_state": {"method": "r²SCAN+rVV10", "program": "dft", "energy_above_hull_meV_per_atom": 0, "magnetic_order": "antiferromagnetic", "kind_of_order_is_decided_in_this_method": false}, "notes_on_the_results": {"notes": ["They are fitted to E = −Σ J e·e over pairs of unit vectors, so a positive J favours parallel spins. There are 16 couplings, out to 6.1 Å, which take in those of longer bonds. Of the couplings, 5 are too small to tell from none, and taken as none. The fit misses the energies by 0.01 meV per spin, where those energies span 0.81 meV per spin.", "All of one atom's couplings add up to: Re1 +0.33, Re2 +1.26 meV. In such a sum each counts as positive where it favours this order. In the model, parallel spins lie 0.54 meV per spin above this order, with the structure held.", "Cooled in UppASD, the model ends in another collinear order, 0.02 meV per spin below this order. That gain is 4.6% of the cooled state's energy. In that state the Re1–Re2 pairs at 3.96 Å that are parallel in this order have a mean cosine of −1.00, and the Re2–Re2 pairs at 4.99 Å that are parallel in this order have a mean cosine of −1.00.", "In a classical Monte Carlo (UppASD) the cooled state orders at 0.73 K, against 4.8 K in mean field. Since that state isn't the collinear order that was calculated, neither of its temperatures is given as a value. Many other orders have almost the same energy, and the order in which the simulated sample began may only be frozen in, so the Monte Carlo's figure is an upper bound.", "The remaining notes are on the crystal's structure and ground state.", "Its volume ends 8% smaller than in the measured structure from which it began. The calculation leaves out thermal and zero-point expansion.", "The magnetic order is undecided, since the lowest states are too close to rank with confidence.", "The ground state's band edges weren't searched for again with spin–orbit coupling, so its gap with that may be too wide."]}, "run_times": {"this_property": ["r²SCAN+rVV10 single point, 23 runs (spin-polarised): from 17 s (48 atoms, 24 k-points) to 67 s (96 atoms, 12 k-points) on 16 vCPUs (AMD EPYC), summing to 12 min.", "UppASD, classical Heisenberg Monte Carlo temperature scan with the model's ground state (8 spins and 38 couplings per cell, supercells of some thousands of spins): 23 s on 16 vCPUs (AMD EPYC).", "Together these used 3.3 vCPU-hours."]}}